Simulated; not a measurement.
{"formula": "NbFeB3", "space_group": "Cmcm", "property": "electric field gradients and quadrupole couplings", "method": {"name": "r²SCAN", "program": "dft", "known_error": "In our tests on 74 crystals, none a known magnet or with a U, 83 quadrupole couplings lay typically 10% from the measured ones, but small ones can be far off, and in four salts with nearly degenerate d orbitals Fe's Mössbauer splittings were mostly 1.6 to 3 times too large."}, "notes": ["The gradients are for atoms at rest. Vzz is the tensor's principal value of largest size. A coupling is the size of eQVzz/h, for the isotope's tabulated quadrupole moment Q (Stone, IAEA, INDC(NDS)-0833, 2021). A site's number counts its element's sites in the structure's order.", "The gradients are those of the magnetic state, whose order, uneven filling of the orbitals or slight distortion can give a site a gradient or an asymmetry that the structure's symmetry forbids. Where it makes a site's atoms differ, the largest is given. An NQR line leaves out the hyperfine field of that order, which would split it.", "The remaining notes are on the crystal's structure and ground state.", "r²SCAN puts the magnetic metals Cr, Fe and Co too low in energy beside many of their compounds, so one that has been made can seem unstable, most of all where that element is among its competing phases.", "r²SCAN can give a metal moments that are too large, or that the real one lacks, and can choose the wrong order."], "caution": "Some of these results are doubtful; see the notes after them.", "structure": {"cell": {"a": 3.232, "b": 18.007, "c": 3.032}, "sites": [["Nb", "4c", 0, 0.0756, 0.25], ["Fe", "4c", 0, 0.7959, 0.25], ["B", "4c", 0, 0.3721, 0.25], ["B", "4c", 0, 0.4745, 0.25], ["B", "4c", 0, 0.6806, 0.25]], "relaxed_in": "r²SCAN", "starting_structure": "a calculated one, made by putting other elements into a structure from the Materials Project or the Crystallography Open Database and relaxing it with the learned potential PET-OMat"}, "values": {"sites": {"Nb": {"Vzz_1e21_V_per_m2": 4.77, "asymmetry": 0.82, "isotope": "93Nb", "quadrupole_coupling_size_MHz": 36.9, "highest_NQR_line_MHz": 5.8}, "Fe": {"Vzz_1e21_V_per_m2": -5.55, "asymmetry": 0.57}, "B1": {"Vzz_1e21_V_per_m2": 0.29, "asymmetry": 0.16, "Vzz_axis": "along b (towards a neighbouring B)", "isotope": "11B", "quadrupole_coupling_size_MHz": 0.288, "highest_NQR_line_MHz": 0.145}, "B2": {"Vzz_1e21_V_per_m2": 0.13, "asymmetry": 0.82, "Vzz_axis": "along b (towards a neighbouring B)", "isotope": "11B", "quadrupole_coupling_size_MHz": 0.129, "highest_NQR_line_MHz": 0.071}, "B3": {"Vzz_1e21_V_per_m2": 0.28, "asymmetry": 0.78, "Vzz_axis": "at 85° to its shortest bond (to B)", "isotope": "11B", "quadrupole_coupling_size_MHz": 0.277, "highest_NQR_line_MHz": 0.152}}}, "ground_state": {"method": "r²SCAN", "program": "dft", "energy_above_hull_meV_per_atom": 24, "magnetic_order": "antiferromagnetic"}, "notes_on_the_results": {"notes": ["By Löwdin's projections, B1's p orbital along the axis of Vzz holds 0.84 electrons, and the two across it 0.91 each on average; B2's p orbital along the axis of Vzz holds 0.84 electrons, and the two across it 0.88 each on average; B3's p orbital along the axis of Vzz holds 0.91 electrons, and the two across it 0.89 each on average. These counts move charge from anions to cations, so they compare only between sites with like neighbours, and to about 0.03 electron. In our tests an imbalance of under 0.2 electron followed the gradient poorly.", "At Nb and Fe, a coarser mesh of k-points may change the gradient by up to a quarter, or by 0.04 × 10²¹ V/m² where it is small.", "Where the asymmetry is near 1, Vzz's sign and axis say little.", "The remaining notes are on the crystal's structure and ground state.", "A non-collinear magnetic order, of which none was calculated, is likely to be lower.", "In its magnetic order, a distortion shifts atoms by up to 0.02 Å, which is averaged out in the structure that is given."]}, "run_times": {"this_property": ["r²SCAN single point with electric field gradients, 2 runs (20 atoms, spin-polarised): 30 s (480 k-points) and 52 s (1,040 k-points) on 16 vCPUs (AMD EPYC).", "r²SCAN single point (20 atoms, 480 k-points, spin-polarised): 36 s on 16 vCPUs (AMD EPYC).", "Together these used 31 vCPU-minutes."]}}